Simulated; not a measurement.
{"formula": "C20H20N2O6", "space_group": "P-1", "property": "refractive index and optical absorption", "method": {"name": "r²SCAN+rVV10 by independent particles, moved to HSE06's gap, without excitons, local fields, phonons or spin–orbit coupling", "program": "dft", "known_error": "In our tests on three crystals of molecules or rare-gas atoms the refractive index was 6 to 9% too high, partly because their relaxed cells are denser than the measured ones."}, "notes": ["Local fields, which are strong in a molecule or a molecular ion, would lower the index most along its bonds, and can halve the birefringence, though they hardly changed a carbonate's.", "The onsets rest on HSE06's gap, which is too narrow in such crystals, and leave out excitons, which lower a real edge and so take back much of that error, or reverse it. In our two tests, that gap lay 0.3 and 0.4 eV above the measured edge of absorption.", "Coordinates of k are in the reciprocal axes of the conventional cell.", "The remaining notes are on the crystal's structure and ground state.", "In a crystal of molecules, the gap in r²SCAN+rVV10 was typically 35 to 45% narrower than by G₀W₀ in our tests."], "caution": "Some of these results are doubtful; see the notes after them.", "structure": {"cell": {"a": 3.669, "b": 10.542, "c": 10.846, "alpha": 99.23, "beta": 92.89, "gamma": 92.78}, "sites": [["C", "2i", -0.0058, 0.259, 0.1348], ["C", "2i", 0.0019, 0.1275, 0.0642], ["C", "2i", 0.0362, 0.501, 0.7221], ["C", "2i", 0.1012, 0.9766, 0.8779], ["C", "2i", 0.105, 0.1028, 0.9398], ["C", "2i", 0.1002, 0.3953, 0.3254], ["C", "2i", 0.1441, 0.6406, 0.9193], ["C", "2i", 0.1619, 0.5204, 0.847], ["C", "2i", 0.35, 0.1799, 0.7646], ["C", "2i", 0.4078, 0.8367, 0.5248], ["H", "2i", -0.038, 0.5914, 0.338], ["H", "2i", 0.1297, 0.1419, 0.6946], ["H", "2i", 0.1901, 0.9565, 0.7836], ["H", "2i", 0.2083, 0.4038, 0.4215], ["H", "2i", 0.2714, 0.4423, 0.8886], ["H", "2i", 0.2429, 0.659, 0.0162], ["H", "2i", 0.2801, 0.9109, 0.4788], ["H", "2i", 0.2766, 0.1839, 0.3241], ["H", "2i", 0.4614, 0.2713, 0.7443], ["H", "2i", 0.4369, 0.8891, 0.239], ["O", "2i", 0.2156, 0.2056, 0.8865], ["O", "2i", 0.363, 0.7226, 0.4827], ["O", "2i", 0.3937, 0.1121, 0.3742], ["N", "2i", 0.1123, 0.2787, 0.2565]], "relaxed_in": "r²SCAN+rVV10", "starting_structure": "a measured one from the Crystallography Open Database"}, "values": {"refractive_index_at_long_wavelengths": 1.82, "electronic_permittivity": 3.3, "refractive_index_at_589_nm": 1.89, "refractive_index_at_589_nm_by_polarisation": {"nearly perpendicular to the bc plane": 1.59, "at 26° from c": 1.88, "at 33° from b": 2.15}, "birefringence_at_long_wavelengths": 0.451, "birefringence_at_589_nm": 0.56, "abbe_number": 13, "onset_of_direct_absorption_at_1_per_μm_eV": 3.37, "onset_above_band_gap_eV": 0.5, "onset_of_direct_absorption_at_10_per_μm_eV": 3.39, "direct_absorption_at_589_nm_per_μm": 0, "efficiency_of_an_ideal_solar_cell_0.5_μm_thick_by_direct_absorption_percent": 0.9}, "ground_state": {"method": "r²SCAN+rVV10", "program": "dft", "energy_above_hull_meV_per_atom": 215, "magnetic_order": "none"}, "notes_on_the_results": {"notes": ["Every transition is moved up by 0.75 eV, which makes the least direct gap 3.37 eV, as in HSE06. The band gap in HSE06 is 2.87 eV, and without phonons nothing is absorbed between the two.", "The transition across r²SCAN+rVV10's least direct gap, at the zone-boundary point k = (0, 0.5, 0), is weak: its Kane energy 2|p|²/m is 0.81 eV, as a mean over polarisations. The first transition at that point whose mean Kane energy is 1 eV or more lies 0.85 eV higher. But absorption is strong just above that gap, so the transition across the least direct gap doesn't describe the edge.", "Some polarisation reaches 1 per μm at 3.37 eV, but from 3.69 to 4.02 eV none does, and only at 4.93 eV do they all. The first polarisation lies at 49° from b and the last at 32° from a, 49° apart. In between, the strongest absorption falls back to 0.00 per μm, at 3.74 eV.", "Up to 10 eV, the mean ε₂, smoothed by 0.1 eV, has 7 peaks, of which the lowest in energy and the most prominent are 3.4 at 3.5 eV, 3.3 at 4.4 eV, 3.5 at 5.9 eV and 3.0 at 6.6 eV.", "Sunlight (AM1.5G) offers 2.6 mA/cm² above the band gap of 2.87 eV, of which a film 500 nm thick on a mirror, with no reflection at its front, absorbs 0.4 by direct transitions. With only the radiative loss of a perfect absorber with that gap, a film's efficiency would be 0.9%. With so indirect a gap a real film also absorbs with a phonon's help, as silicon does, and could be far more efficient.", "A weaker band lies below the main absorption, and the onset at 1 per μm may be either's.", "The remaining notes are on the crystal's structure and ground state.", "Its volume ends 6% smaller than in the measured structure from which it began. The calculation leaves out thermal and zero-point expansion."]}, "run_times": {"this_property": ["HSE06 single point with band energies (48 atoms, 24 k-points, bands at 5 k-points): 39 s on 16 vCPUs (Intel Xeon).", "r²SCAN+rVV10 single point with independent-particle optics (48 atoms, 40 k-points, 20-point k-mesh for the optics, 180 bands, k·p interpolation between the k-points): 32 s on 16 vCPUs (AMD EPYC).", "r²SCAN+rVV10 single point with independent-particle optics (48 atoms, 40 k-points, 1 k-point for the optics, 65 empty bands): 21 s on 16 vCPUs (AMD EPYC).", "Together these used 25 vCPU-minutes."]}}